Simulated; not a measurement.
{"formula": "Fr3SbH2", "space_group": "P-1", "property": "relaxed structure and formation energy", "method": {"name": "r²SCAN+rVV10", "program": "dft", "known_error": "On compounds with a large volume per atom in our tests, it missed measured formation enthalpies by 0.06 eV per atom and volumes by 1.7% on average."}, "notes": ["The values with spin–orbit coupling rest on a further run, with no atom moved. All the others leave it out.", "The hull is built from a list of measured and predicted phases of these elements, in the same method. Most of those were relaxed by a learned potential and then loosely by DFT, which in a few left the potential's cell as it was.", "The formation energy leaves out zero-point energy, which matters with so much hydrogen.", "A label such as Fr1 counts that element's sites, in the structure's order.", "The formation energy is relative to bcc Fr (a calculated form, as the solid has never been made), rhombohedral Sb and H₂ molecules.", "Our list of phases has no other structure of this formula, so none was compared.", "Nearly all the compounds of Fr from which the hull is built are copies of like elements' compounds, so a missing competing phase is likelier than usual.", "Francium has no stable isotope, so this crystal is radioactive.", "The gap in r²SCAN+rVV10 is typically 20 to 30% too narrow, by our tests."], "values": {"formation_energy_eV_per_atom": -0.333, "energy_above_hull_meV_per_atom": 7, "band_gap_eV": 1.41, "gap_is_direct": false, "least_direct_gap_eV": 1.44, "density_g_per_cm3": 5.65, "volume_Å3_per_atom": 38.83, "magnetic_order": "none", "formation_energy_with_spin_orbit_eV_per_atom": -0.339, "band_gap_with_spin_orbit_eV": 1.34, "least_direct_gap_with_spin_orbit_eV": 1.45, "dimensions_of_bonding": 3, "is_polar": false, "nearest_neighbours_Å": {"Sb–H": 1.74, "Fr–H": 3.13}, "neighbours": {"Fr1": "2 H at 3.43 Å (129° apart)", "Fr2": "3 H (1 at 3.13, 1 at 3.14 and 1 at 3.57 Å) [FrH₃, with angles of 69 and 112°]", "Fr3": "5 H at 3.14 to 3.45 Å", "Sb": "1 H at 1.74 Å", "H1": "7 Fr at 3.13 to 3.57 Å", "H2": "1 Sb at 1.74 Å and 3 Fr (1 at 3.21 and 2 at 3.43 Å)"}, "shortest_distances_of_other_pairs_Å": {"Fr–Sb": 3.9, "Fr–Fr": 3.97}, "lowest_mixture_of_other_formulas": [{"formula": "Fr2Sb", "space_group": "Pnma", "share_of_atoms": 0.5, "formation_energy_eV_per_atom": -0.528, "structure_is_by_analogy": true}, {"formula": "FrH", "space_group": "Fm-3m", "share_of_atoms": 0.333, "formation_energy_eV_per_atom": -0.226, "structure_is_by_analogy": true}, {"formula": "H2", "space_group": "I4/mmm", "share_of_atoms": 0.167, "formation_energy_eV_per_atom": -0.004, "structure_is_from": "the Materials Project"}], "energy_above_that_mixture_meV_per_atom": 7}, "structure": {"cell": {"a": 5.199, "b": 6.185, "c": 14.52, "alpha": 93.75, "beta": 90.36, "gamma": 90.01}, "sites": [["Fr", "2i", 0.2513, 0.2644, 0.0923], ["Fr", "2i", 0.2519, 0.69, 0.6532], ["Fr", "2i", 0.2498, 0.7994, 0.387], ["Sb", "2i", 0.244, 0.2205, 0.8203], ["H", "2i", 0.2498, 0.2847, 0.4661], ["H", "2i", 0.4211, 0.7766, 0.1746]], "relaxed_in": "r²SCAN+rVV10", "before_relaxation": {"source": "a guess, made by putting other elements into another crystal's structure, with its cell estimated from like compounds, by learned potentials and a fit to DFT's volumes", "space_group": "P-1", "cell": {"a": 5.275, "b": 6.277, "c": 14.964, "alpha": 90.89, "beta": 90.1, "gamma": 90.05}, "sites": [["Fr", "2i", 0.2461, 0.2532, 0.0931], ["Fr", "2i", 0.2487, 0.7345, 0.655], ["Fr", "2i", 0.2493, 0.7615, 0.387], ["Sb", "2i", 0.2535, 0.243, 0.8183], ["H", "2i", 0.251, 0.2599, 0.4691], ["H", "2i", 0.4077, 0.7514, 0.1853]]}}, "notes_on_the_results": {"notes": ["DFT reaches this structure both by itself and after a learned potential has taken the relaxation's first steps. No distortion of lower symmetry was looked for, except any that an order of spins or orbitals brings, so the crystal may be unstable against one.", "The strongest bonds, judged by their lengths, form a three-dimensional network only if contacts that aren't among the listed neighbours are counted too, of which the shortest is Fr–Sb at 3.94 Å.", "No moments survive from a start with parallel spins.", "The band gap is indirect, from a point near k = (−0.42, 0.32, 0.41) to the zone-boundary point k = (0, 0, 0.5). The least direct gap lies at the zone-boundary point k = (0, 0, 0.5). Here k is in the reciprocal axes of the conventional cell."]}, "run_times": {"relaxation_and_ground_state": ["The learned potential PET-MAD, first guess at the structure, which DFT may not use (12 atoms): 18 s on 4 vCPUs (AMD EPYC).", "r²SCAN+rVV10 single point, 2 runs (12 atoms, 24 k-points, spin-polarised): 50 to 82 s each on 16 vCPUs (Intel Xeon).", "r²SCAN+rVV10 single point (12 atoms, 16 k-points): 90 s on 4 vCPUs (Intel Xeon).", "r²SCAN+rVV10 relaxation, 5 runs (12 atoms): from 33 s (24 k-points, 2 steps) to 4.4 min (24 k-points, 19 steps) on 16 vCPUs (Intel Xeon), summing to 12 min.", "r²SCAN+rVV10 single point with band energies, 3 runs (12 atoms, 24 k-points): from 9 s (bands at 15 k-points) to 28 s (bands at 83 k-points) on 16 vCPUs, summing to 52 s.", "r²SCAN+rVV10+SOC single point with band energies (12 atoms, 16 k-points, bands at 13 k-points): 2.1 min on 16 vCPUs (Intel Xeon).", "Together these used 4.8 vCPU-hours."]}}